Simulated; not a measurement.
{"material": "amorphous SiO₂/largely crystalline HfO₂ with an oxide layer of 50% Nb and 50% Tl", "family": "dipole layers between amorphous silica and largely crystalline hafnia", "design": {"dopant": "Nb", "codopant": "Tl", "share": 50}, "added_cations_1e14_per_cm2": {"Nb": 3.63, "Tl": 3.63}, "method": "Learned potentials made this structure. NEP89 quenched the two films, and PET-MAD relaxed them, and then, with every mass set to 25 u, melted the middle of the stack at 5000 K, held it at 3200 K for 4.5 ps, cooled it to 1400 K in 9 ps and then to 100 K, and relaxed it. r²SCAN at 500 eV (PAW, Γ point, dipole correction) then relaxed it for up to 12 steps, towards 0.12 eV/Å. Atoms tagged 0 stayed where the potentials put them, and those tagged 2 moved as one body. The undoped stacks' and crystalline oxides' values were calculated beforehand in the DFT code, with the same PAW files. A threshold shift is the vacuum step of a blank, which is the same stack with a layer of HfO₂, less this stack's.", "check_against_measurements": "This method missed its check: for six elements, differences between mean shifts were 0.32 V off, where 0.25 was allowed and predicting no change gives 0.44. That supports a large change's direction, and not its size. The other quantities are unchecked. No measured shift was compared for Nb. No measured shift was compared for Tl.", "limits": "There is no silicon channel, gate metal or fixed charge, and the layer was put at the interface by hand. The potentials have no explicit long-range electrostatics. PET-MAD's energies favour large dipoles more than r²SCAN's do, so it probably exaggerates differences between layers. The slab's free faces can set its gap. The melt's height is fixed by an assumed volume for each oxide, which the added thickness mostly repeats.", "note": "This is one small glass. Its step scatters from glass to glass by 0.6 to 1.2 V, depending on the layer, so only the mean of many is a prediction. A state's shares are as the DFT code divides it among the atoms, and another division would give other shares.", "zero_of_the_shifts": "The blank only adds HfO₂ to HfO₂, which should shift nothing, yet its vacuum step lies 0.26 ± 0.05 V from that of the stack with no layer, for an unknown cause. So the zero of these shifts is unsure by about that much, and those from the blank were mostly more negative than the measured ones.", "threshold_shift_of_all_cells_V": {"mean": -0.577, "standard_error": 0.077, "cells": 125, "mean_from_the_stack_with_no_layer": -0.313}, "r2SCAN": {"vacuum_step_hafnia_less_silica_eV": -0.677, "slab_gap_eV": 3.163, "highest_filled_state_shares": {"Si": 0.0, "O": 0.96, "Hf": 0.04, "Tl": 0.0, "Nb": 0.0}, "lowest_empty_state_shares": {"Si": 0.0, "O": 0.32, "Hf": 0.06, "Tl": 0.0, "Nb": 0.61}, "threshold_shift_V": -0.716, "largest_force_left_eV_per_angstrom": 0.099, "dopants": {"Nb": {"effective_coordination_number": 5.36, "oxygen_bond_angstrom": 1.96, "share_of_its_oxygens_on_Si": 0.0, "share_of_its_oxygens_on_Hf": 0.95}, "Tl": {"effective_coordination_number": 4.1, "oxygen_bond_angstrom": 2.755, "share_of_its_oxygens_on_Si": 0.39, "share_of_its_oxygens_on_Hf": 0.61}}, "Si_O_Si_bridges": 48, "oxygens_on_one_Si": 1, "O_O_bonds": 0}, "structure_from_the_learned_potentials": {"cell_angstrom": [10.5, 10.5, 29.0], "elements": "Si O O O O O O O O O Si Si O Si O O O O O Si O O Si Si Si O O Si O O O O O Si Si Si Si O O O Si O Si O O Si O Si O O O O O O O Si Si O O Si O Si Si O O Si O O O O O Si Hf Hf O Hf Hf O O O Hf O Hf O O O O O O O O O O O Hf Hf O O O O O O O O O O O Hf O O O Hf O Hf Hf O Hf O O Hf O Hf Hf O O Hf O O Hf O O Hf Hf O Hf O O O Hf O Hf O O Hf O O O O O Tl Nb O Tl Nb Tl Nb O Tl O O O Nb O O", "tags": "01001000000011111010000110011010001111010101011010101011001001100001111011121212221222222221112211222112122112121211121212221112211121211112122111111111111111111111", "positions_angstrom": [[1.001, 0.464, 6.053], [0.746, 9.204, 9.755], [0.733, 9.462, 5.426], [10.414, 1.648, 5.712], [2.732, 8.749, 11.53], [9.079, 9.995, 8.39], [3.467, 5.588, 7.265], [7.79, 6.24, 5.065], [2.524, 7.428, 5.44], [0.857, 7.606, 7.378], [3.625, 1.691, 6.517], [9.263, 5.832, 5.648], [6.498, 1.614, 12.092], [4.187, 9.413, 11.326], [7.578, 3.943, 11.96], [9.892, 2.283, 15.509], [7.298, 6.552, 11.481], [1.061, 4.887, 7.615], [0.659, 10.423, 12.031], [0.24, 6.236, 8.008], [2.949, 3.075, 7.004], [9.174, 3.035, 7.745], [0.988, 7.881, 5.776], [8.143, 5.211, 11.111], [2.414, 3.69, 11.049], [4.939, 6.402, 5.117], [7.831, 2.153, 5.687], [0.164, 1.395, 11.409], [0.302, 6.354, 9.601], [4.55, 7.909, 7.197], [4.867, 1.69, 10.186], [6.599, 3.22, 7.745], [0.977, 0.293, 7.659], [2.572, 4.368, 7.878], [7.789, 2.366, 11.532], [0.057, 10.389, 8.887], [0.506, 6.117, 11.184], [7.462, 8.944, 10.241], [10.41, 6.859, 5.055], [5.368, 8.372, 11.809], [3.802, 6.824, 6.232], [7.867, 2.302, 9.922], [9.294, 2.764, 6.121], [8.046, 4.816, 9.527], [5.089, 1.95, 5.849], [6.464, 7.758, 10.77], [2.678, 3.942, 9.454], [7.906, 3.385, 8.722], [1.279, 2.57, 11.506], [3.947, 0.714, 7.75], [4.121, 0.284, 12.169], [9.305, 6.053, 7.272], [10.439, 1.181, 9.839], [6.349, 5.993, 7.227], [1.776, 5.148, 11.548], [4.793, 1.802, 11.958], [7.565, 9.588, 8.721], [6.233, 4.165, 5.29], [0.531, 7.612, 11.858], [6.339, 5.727, 5.62], [6.504, 0.295, 8.495], [4.955, 0.564, 9.036], [1.159, 9.013, 11.302], [2.498, 0.951, 5.605], [7.126, 8.416, 7.702], [6.422, 2.822, 6.158], [9.533, 4.225, 5.396], [9.649, 5.389, 11.665], [5.697, 7.098, 9.51], [3.773, 3.198, 11.796], [4.471, 9.672, 9.755], [5.906, 7.376, 7.932], [1.906, 2.854, 19.786], [8.747, 3.136, 19.731], [8.8, 1.42, 18.223], [8.793, 7.119, 23.516], [1.677, 7.6, 16.697], [1.79, 8.374, 21.932], [1.746, 9.3, 18.082], [1.793, 0.399, 22.126], [3.542, 9.786, 22.415], [5.292, 8.374, 21.934], [6.615, 5.21, 17.359], [0.045, 5.97, 23.939], [3.542, 3.163, 23.887], [8.792, 5.647, 22.13], [0.042, 8.409, 23.888], [5.291, 3.123, 21.93], [7.038, 3.162, 23.886], [7.042, 8.412, 23.891], [3.544, 0.723, 23.94], [5.518, 9.542, 14.921], [3.496, 6.964, 20.156], [9.601, 3.718, 17.856], [3.542, 4.534, 22.415], [0.042, 9.784, 22.418], [7.115, 3.285, 18.175], [4.613, 8.995, 17.973], [0.043, 3.161, 23.884], [7.041, 0.722, 23.945], [1.793, 3.124, 21.93], [8.819, 9.627, 18.608], [10.394, 4.483, 20.209], [3.543, 5.972, 23.942], [3.696, 1.819, 19.725], [8.791, 8.374, 21.934], [5.294, 0.398, 22.126], [5.308, 0.945, 15.268], [7.043, 4.278, 20.346], [5.291, 5.648, 22.127], [1.719, 1.382, 18.251], [7.042, 9.784, 22.42], [5.568, 0.974, 18.252], [1.794, 7.119, 23.514], [5.478, 3.035, 19.662], [7.185, 1.305, 15.897], [4.95, 8.05, 16.193], [8.791, 0.398, 22.131], [7.531, 4.169, 15.759], [5.293, 1.869, 23.514], [0.63, 5.925, 16.424], [8.792, 1.87, 23.515], [5.292, 7.119, 23.516], [7.041, 5.973, 23.94], [3.448, 9.532, 20.189], [3.494, 0.29, 18.337], [3.657, 4.278, 20.279], [0.043, 0.722, 23.941], [1.793, 1.871, 23.513], [2.983, 8.4, 15.444], [0.356, 9.706, 20.32], [1.68, 8.219, 19.879], [7.041, 4.535, 22.415], [0.024, 1.903, 20.05], [0.043, 4.535, 22.414], [7.172, 1.64, 20.228], [1.956, 4.246, 18.345], [4.776, 2.037, 13.732], [0.058, 0.368, 18.779], [1.795, 5.649, 22.124], [0.035, 5.452, 18.337], [3.538, 8.413, 23.885], [8.791, 3.124, 21.932], [5.093, 8.171, 19.809], [10.162, 7.427, 18.987], [5.558, 6.513, 18.748], [9.226, 1.786, 12.096], [5.885, 6.323, 15.857], [3.514, 6.518, 16.989], [1.607, 3.662, 15.644], [7.196, 0.358, 18.895], [8.416, 6.109, 17.765], [1.927, 0.11, 14.69], [8.852, 8.022, 17.561], [5.498, 4.776, 13.787], [8.442, 2.705, 16.471], [10.167, 8.49, 16.316], [8.24, 9.746, 14.466], [4.816, 4.2, 18.018], [7.159, 8.502, 16.917], [1.782, 6.62, 18.627], [3.561, 5.605, 18.706], [3.708, 0.85, 16.402], [6.693, 9.485, 20.107]]}, "structure_after_r2SCAN": {"cell_angstrom": [10.5, 10.5, 29.0], "elements": "Si O O O O O O O O O Si Si O Si O O O O O Si O O Si Si Si O O Si O O O O O Si Si Si Si O O O Si O Si O O Si O Si O O O O O O O Si Si O O Si O Si Si O O Si O O O O O Si Hf Hf O Hf Hf O O O Hf O Hf O O O O O O O O O O O Hf Hf O O O O O O O O O O O Hf O O O Hf O Hf Hf O Hf O O Hf O Hf Hf O O Hf O O Hf O O Hf Hf O Hf O O O Hf O Hf O O Hf O O O O O Tl Nb O Tl Nb Tl Nb O Tl O O O Nb O O", "tags": "01001000000011111010000110011010001111010101011010101011001001100001111011121212221222222221112211222112122112121211121212221112211121211112122111111111111111111111", "positions_angstrom": [[1.001, 0.464, 6.053], [0.758, 9.216, 9.76], [0.733, 9.462, 5.426], [10.414, 1.648, 5.712], [2.752, 8.79, 11.528], [9.079, 9.995, 8.39], [3.467, 5.588, 7.265], [7.79, 6.24, 5.065], [2.524, 7.428, 5.44], [0.857, 7.606, 7.378], [3.625, 1.691, 6.517], [9.263, 5.832, 5.648], [6.505, 1.576, 12.049], [4.185, 9.499, 11.349], [7.557, 3.943, 11.948], [9.303, 2.868, 15.203], [7.261, 6.56, 11.471], [1.061, 4.887, 7.615], [0.678, 10.458, 12.011], [0.24, 6.236, 8.008], [2.949, 3.075, 7.004], [9.174, 3.035, 7.745], [0.988, 7.881, 5.776], [8.118, 5.216, 11.111], [2.369, 3.727, 11.026], [4.939, 6.402, 5.117], [7.831, 2.153, 5.687], [0.155, 1.413, 11.387], [0.268, 6.378, 9.595], [4.55, 7.909, 7.197], [4.893, 1.765, 10.139], [6.599, 3.22, 7.745], [0.977, 0.293, 7.659], [2.572, 4.368, 7.878], [7.786, 2.37, 11.526], [0.058, 10.387, 8.89], [0.477, 6.155, 11.18], [7.462, 8.947, 10.24], [10.41, 6.859, 5.055], [5.383, 8.447, 11.826], [3.802, 6.824, 6.232], [7.876, 2.304, 9.914], [9.294, 2.764, 6.121], [8.036, 4.821, 9.524], [5.089, 1.95, 5.849], [6.444, 7.781, 10.768], [2.654, 3.966, 9.441], [7.906, 3.385, 8.722], [1.237, 2.615, 11.486], [3.947, 0.714, 7.75], [4.114, 0.393, 12.141], [9.305, 6.053, 7.272], [10.441, 1.191, 9.819], [6.349, 5.993, 7.227], [1.748, 5.186, 11.529], [4.798, 1.895, 11.919], [7.565, 9.588, 8.721], [6.233, 4.165, 5.29], [0.538, 7.641, 11.859], [6.339, 5.727, 5.62], [6.504, 0.295, 8.495], [4.965, 0.598, 9.034], [1.178, 9.04, 11.311], [2.498, 0.951, 5.605], [7.126, 8.416, 7.702], [6.422, 2.822, 6.158], [9.533, 4.225, 5.396], [9.62, 5.43, 11.664], [5.669, 7.126, 9.511], [3.739, 3.245, 11.713], [4.483, 9.722, 9.777], [5.906, 7.376, 7.932], [1.299, 3.567, 19.484], [8.162, 3.836, 19.459], [8.294, 2.184, 18.071], [8.213, 7.855, 23.189], [1.068, 8.265, 16.365], [1.209, 9.109, 21.605], [1.156, 9.991, 17.761], [1.212, 1.134, 21.799], [2.962, 10.521, 22.088], [4.711, 9.109, 21.607], [6.059, 5.835, 17.046], [-0.535, 6.705, 23.612], [2.961, 3.898, 23.56], [8.212, 6.382, 21.803], [-0.538, 9.145, 23.561], [4.71, 3.858, 21.603], [6.458, 3.897, 23.559], [6.461, 9.147, 23.564], [2.963, 1.458, 23.613], [4.979, 10.082, 14.796], [2.951, 7.676, 19.809], [9.071, 4.37, 17.515], [2.962, 5.27, 22.088], [-0.538, 10.52, 22.091], [6.572, 3.965, 17.895], [4.027, 9.717, 17.649], [-0.538, 3.896, 23.558], [6.461, 1.458, 23.618], [1.212, 3.86, 21.603], [8.237, 10.378, 18.068], [9.832, 5.189, 19.878], [2.962, 6.707, 23.616], [3.074, 2.531, 19.454], [8.211, 9.109, 21.607], [4.714, 1.133, 21.799], [4.878, 1.423, 15.34], [6.45, 5.001, 20.022], [4.711, 6.384, 21.8], [1.108, 2.094, 17.947], [6.461, 10.52, 22.093], [4.873, 1.765, 17.9], [1.213, 7.854, 23.187], [4.897, 3.694, 19.37], [6.763, 1.631, 16.193], [4.356, 8.54, 15.987], [8.211, 1.133, 21.804], [6.865, 4.618, 15.452], [4.712, 2.605, 23.187], [0.08, 6.541, 16.104], [8.212, 2.605, 23.188], [4.711, 7.855, 23.189], [6.46, 6.708, 23.613], [2.866, 10.235, 19.864], [2.874, 1.009, 18.052], [3.043, 4.996, 19.974], [-0.538, 1.457, 23.614], [1.213, 2.606, 23.186], [2.422, 9.012, 15.17], [-0.262, 10.365, 20.004], [1.119, 8.93, 19.555], [6.46, 5.27, 22.088], [-0.528, 2.592, 19.816], [-0.537, 5.27, 22.088], [6.549, 2.322, 19.839], [1.397, 4.939, 18.017], [4.825, 2.319, 13.63], [-0.523, 1.069, 18.511], [1.214, 6.384, 21.796], [-0.562, 6.136, 18.005], [2.958, 9.148, 23.558], [8.211, 3.859, 21.604], [4.547, 8.901, 19.454], [9.556, 8.142, 18.595], [4.97, 7.278, 18.293], [9.221, 1.785, 12.076], [5.266, 6.821, 15.492], [2.878, 7.099, 16.662], [1.078, 4.376, 15.365], [6.614, 1.113, 18.382], [7.878, 6.724, 17.417], [1.112, 0.816, 14.712], [8.295, 8.679, 17.165], [5.237, 5.203, 13.482], [7.934, 3.296, 16.248], [9.599, 9.074, 15.885], [7.342, 9.763, 13.877], [4.268, 4.891, 17.755], [6.566, 8.939, 16.54], [1.178, 7.31, 18.339], [2.962, 6.281, 18.416], [3.054, 1.479, 16.082], [6.123, 10.225, 19.617]]}, "run_times": ["melt and quench of 2 cells with the learned potential PET-MAD, 64 runs (164 atoms): 2,164 to 11,485 s each on 4 vCPUs (AMD EPYC, Intel Xeon).", "r²SCAN relaxation, 126 runs (164 atoms): 118 to 1,470 s each on 16 vCPUs (AMD EPYC, Intel Xeon).", "HSE06 single point, 4 runs (164 atoms): 446 to 1,003 s each on 16 vCPUs (AMD EPYC, Intel Xeon)."]}